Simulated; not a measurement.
{"material": "Ni(111) on TiO₂(110) (brookite structure)", "family": "metal films on oxides and halides", "design": {"metal": "Ni(111)", "substrate": "brookite-TiO2(110)"}, "interface": "Ni(111) on TiO₂(110) (brookite structure)", "metal_structure": "fcc", "model": "A clean film on a clean face, at 0 K. It is strained to a common cell with at least six of its atoms to a layer, and never to a smaller one or a multiple of that, even where the two lattices match, so it usually meets the face at many different sites. The work of adhesion is the work to part them, or twice the metal's surface energy if that is less. The contact angle follows from it by the Young–Dupré equation.", "method": "r²SCAN+rVV10 with PAW at 450 eV, in the DFT code. The learned potential PET-MAD searched for the face's reconstruction and the film's placing, and DFT relaxed the lowest that it found, with the ceramic's lower half held and the film's outer layers rigid. There is no dipole correction. Each material's crystal and surface energy, and an insulator's band edges, were calculated once beforehand, and aren't among this design's timed runs.", "check_against_measurements": {"summary": "The work of adhesion was compared with published wetting, mostly read at second hand (Harding 1970, Ogino 1973, Li 1992, Gladkikh 2015, and others). Nearly all is of liquid drops, whose works were divided by 0.78, the median ratio of the liquids' measured tensions to the calculated surface energies. On 46 pairs, changes were 0.73 J/m² off, against 0.84 for predicting none, but changes of substrate alone were no better than predicting none, and Fe, Co and Ni on silica came out about 1 J/m² too low. So the least change is supported only for a change of metal. A single contact angle, fitted to all pairs, does better, at 0.60. Pairs that reacted in the laboratory were left out, though some are allowed here, such as Ti on MgO. The angle was not scored, and the height and the barrier are unchecked. Three pairs that were found later, on Y₂O₃ and BaTiO₃, were missed by 0.4 to 0.6 J/m², and leave those figures nearly as they are. Only 16 of the listed crystals were compared, so the rest are unchecked, as are films of Sb, Bi and compounds.", "properties": {"work of adhesion": {"bar": "missed, with an error in a change of 0.73 J/m² where at most 0.45 was allowed, and 73% of signs right where 80% were needed", "least_change_taken_as_resolved": "0.8 J/m²"}}, "failed": {"a work of adhesion's change between two substrates": "an error in a change of 0.68 J/m², against a bar of 0.45 and 0.60 for predicting no change"}}, "warnings": ["A barrier below about 1 eV may be no barrier at all, since r²SCAN's Fermi level stops near its own conduction edge, which lies up to 0.8 eV below HSE06's.", "The pair was screened for reactions by a potential with no spin, which can miss this metal's.", "There is no Hubbard U, and no spin unless the metal is a magnet, so electrons that pass to the oxide's cations are poorly described."], "work_of_adhesion_J_per_m2": 1.13, "work_to_part_J_per_m2": 1.13, "work_to_part_before_sides_relax_J_per_m2": 1.9, "work_to_part_by_PET_MAD_J_per_m2": 0.8, "given_back_as_sides_relax_J_per_m2": {"film": 0.21, "ceramic": 0.56}, "contact_angle_degrees": 123, "metal_surface_energy_J_per_m2": 2.47, "ceramic_surface_energy_mean_of_both_faces_J_per_m2": 1.28, "first_layer_above_highest_ceramic_atom_angstrom": 1.74, "first_layer_to_nearest_ceramic_atom": {"Ni–Ti": {"least_angstrom": 2.36, "mean_angstrom": 2.93, "film_atoms": 23, "film_atoms_near_the_least": 7, "near_means_within_angstrom": 0.35}, "Ni–O": {"least_angstrom": 1.91, "mean_angstrom": 2.32, "film_atoms": 23, "film_atoms_near_the_least": 14, "near_means_within_angstrom": 0.35}}, "in_the_top_angstrom_of_a_cell_of_the_bare_face": "7 O and 2 Ti", "area_angstrom2": 114.3, "film_principal_strains": [0.0156, -0.0592], "angle_as_laid_between_film_shortest_in_plane_bond_and_face_shortest_repeat_degrees": 10.9, "k_mesh": [3, 3, 1], "electron_barrier_with_HSE06_edges_eV": 0.54, "ceramic_HSE06_gap_on_its_mesh_eV": 3.87, "barrier_range_over_the_middle_atoms_eV": 1.48, "barrier_definition": "The bulk's HSE06 conduction edge, lined up on the electrostatic potential at the slab's middle atoms, less the slab's r²SCAN+rVV10 Fermi level. The range is the span of those atoms' line-ups. That span is between single sites of a thin, relaxed slab, and isn't the mean's error. In 173 test designs the innermost atoms alone moved the mean by at most about 0.25 eV.", "bulk_HSE06_and_r2SCAN_edges_seconds_on_16_CPUs": 169, "crystals": ["TiO₂ is indexed in Pbca, with a = 5.121 Å, b = 9.170 Å, c = 5.443 Å, as DFT relaxed it. It started from the Crystallography Open Database's entry 9009087, which PET-MAD relaxed first."], "structure_relaxed_by_PET_MAD": {"cell_angstrom": [[-10.503, 0.0, 0.0], [0.0, -10.887, 0.0], [0.0, 0.0, 26.589]], "elements": ["Ti", "Ti", "O", "O", "O", "O", "O", "O", "Ti", "Ti", "O", "O", "O", "O", "Ti", "Ti", "O", "O", "O", "O", "O", "O", "Ti", "Ti", "Ti", "Ti", "O", "O", "O", "O", "O", "O", "Ti", "Ti", "O", "O", "O", "O", "Ti", "Ti", "O", "O", "O", "O", "O", "O", "Ti", "Ti", "Ti", "Ti", "O", "O", "O", "O", "O", "O", "Ti", "Ti", "O", "O", "O", "O", "Ti", "Ti", "O", "O", "O", "O", "O", "O", "Ti", "Ti", "Ti", "Ti", "O", "O", "O", "O", "O", "O", "Ti", "Ti", "O", "O", "O", "O", "Ti", "Ti", "O", "O", "O", "O", "O", "O", "Ti", "Ti", "Ni", "Ni", "Ni", "Ni", "Ni", "Ni", "Ni", "Ni", "Ni", "Ni", "Ni", "Ni", "Ni", "Ni", "Ni", "Ni", "Ni", "Ni", "Ni", "Ni", "Ni", "Ni", "Ni", "Ni", "Ni", "Ni", "Ni", "Ni", "Ni", "Ni", "Ni", "Ni", "Ni", "Ni", "Ni", "Ni", "Ni", "Ni", "Ni", "Ni", "Ni", "Ni", "Ni", "Ni", "Ni", "Ni", "Ni", "Ni", "Ni", "Ni", "Ni", "Ni", "Ni", "Ni", "Ni", "Ni", "Ni", "Ni", "Ni", "Ni", "Ni", "Ni", "Ni", "Ni", "Ni", "Ni", "Ni", "Ni", "Ni", "Ni", "Ni", "Ni", "Ni", "Ni", "Ni", "Ni", "Ni", "Ni", "Ni", "Ni", "Ni", "Ni", "Ni", "Ni", "Ni", "Ni", "Ni", "Ni", "Ni", "Ni", "Ni", "Ni"], "positions_angstrom": [[-10.172, -2.508, 6.616], [-10.172, -7.952, 6.616], [-6.05, -3.469, 5.5], [-6.05, -8.912, 5.5], [-0.985, -1.722, 5.784], [-0.985, -7.165, 5.784], [-8.752, -1.13, 5.97], [-8.752, -6.573, 5.97], [-4.798, -4.647, 6.253], [-4.798, -10.09, 6.253], [-8.629, -3.579, 6.11], [-8.629, -9.022, 6.11], [-3.241, -0.242, 6.058], [-3.241, -5.685, 6.058], [-7.122, -2.26, 6.277], [-7.122, -7.703, 6.277], [-3.63, -3.197, 6.528], [-3.63, -8.641, 6.528], [-0.433, -4.45, 6.458], [-0.433, -9.893, 6.458], [-6.075, -0.734, 6.454], [-6.075, -6.177, 6.454], [-1.69, -0.36, 6.922], [-1.69, -5.804, 6.922], [-9.16, -5.135, 7.065], [-9.16, -10.578, 7.065], [-5.045, -4.544, 8.089], [-5.045, -9.988, 8.089], [-10.273, -1.01, 7.96], [-10.273, -6.454, 7.96], [-7.306, -2.22, 8.161], [-7.306, -7.663, 8.161], [-3.476, -3.119, 8.275], [-3.476, -8.562, 8.275], [-7.833, -4.935, 8.415], [-7.833, -10.378, 8.415], [-1.94, -2.015, 8.383], [-1.94, -7.458, 8.383], [-6.151, -0.538, 8.569], [-6.151, -5.982, 8.569], [-2.271, -4.778, 8.569], [-2.271, -10.222, 8.569], [-9.879, -3.437, 8.496], [-9.879, -8.88, 8.496], [-4.76, -1.816, 8.73], [-4.76, -7.26, 8.73], [-0.387, -2.206, 9.452], [-0.387, -7.649, 9.452], [-8.133, -3.238, 9.537], [-8.133, -8.681, 9.537], [-3.754, -3.532, 10.342], [-3.721, -8.982, 10.34], [-9.113, -2.002, 10.557], [-9.092, -7.437, 10.576], [-6.275, -0.571, 10.396], [-6.202, -6.003, 10.443], [-2.373, -4.914, 10.426], [-2.33, -10.306, 10.414], [-6.55, -3.326, 10.638], [-6.571, -8.65, 10.595], [-0.666, -0.526, 10.549], [-0.675, -5.991, 10.588], [-4.966, -2.194, 10.701], [-4.989, -7.689, 10.779], [-1.116, -3.295, 10.815], [-1.062, -8.732, 10.86], [-8.645, -4.484, 11.045], [-8.591, -9.965, 11.032], [-3.518, -0.794, 10.917], [-3.526, -6.274, 10.936], [-9.787, -0.344, 11.783], [-9.78, -5.852, 11.787], [-6.763, -5.005, 11.954], [-6.627, -10.868, 12.17], [-2.378, -4.756, 12.45], [-2.297, -10.186, 12.495], [-8.126, -1.082, 12.716], [-7.914, -6.381, 12.692], [-5.405, -1.578, 12.457], [-5.098, -7.337, 12.632], [-1.391, -3.232, 12.782], [-1.252, -8.699, 12.875], [-5.24, -4.705, 12.928], [-5.086, -10.056, 12.927], [-10.463, -1.884, 12.866], [-10.209, -7.37, 12.952], [-3.752, -0.492, 12.852], [-3.793, -5.992, 12.898], [-10.197, -4.473, 13.001], [-10.033, -9.856, 13.052], [-7.512, -3.652, 13.28], [-7.372, -9.344, 13.226], [-2.746, -2.094, 13.162], [-2.39, -7.341, 13.385], [-8.917, -2.96, 12.4], [-8.678, -8.45, 12.383], [-7.787, -6.234, 14.72], [-9.73, -7.494, 14.898], [-9.284, -9.925, 14.998], [-8.679, -12.274, 15.044], [-8.215, -3.802, 15.033], [-11.967, -6.59, 15.06], [-11.467, -9.016, 15.266], [-11.032, -11.362, 15.183], [-10.554, -13.648, 15.059], [-10.145, -5.094, 14.893], [-13.711, -8.081, 14.999], [-13.27, -10.429, 15.116], [-12.871, -12.787, 15.002], [-12.409, -4.256, 15.138], [-15.97, -7.226, 14.682], [-15.508, -9.583, 14.81], [-15.105, -11.894, 15.211], [-14.648, -14.249, 15.165], [-14.206, -5.725, 15.278], [-7.332, -8.61, 14.954], [-6.847, -10.942, 15.184], [-16.897, -13.288, 15.072], [-16.382, -4.836, 14.907], [-7.34, -4.845, 16.992], [-9.169, -6.217, 16.943], [-8.746, -8.569, 16.99], [-8.291, -10.933, 17.072], [-7.818, -13.338, 17.069], [-11.438, -5.304, 17.05], [-10.992, -7.639, 17.106], [-10.54, -10.037, 17.152], [-10.073, -12.401, 17.105], [-9.623, -3.879, 17.023], [-13.28, -6.738, 17.152], [-12.868, -9.07, 17.13], [-12.4, -11.447, 17.1], [-11.918, -13.804, 17.071], [-15.625, -5.774, 17.097], [-15.147, -8.113, 16.92], [-14.699, -10.467, 17.072], [-14.2, -12.88, 17.126], [-13.747, -4.354, 17.156], [-6.908, -7.178, 16.863], [-16.952, -9.523, 17.07], [-16.509, -11.926, 17.134], [-16.046, -14.299, 17.085], [-6.918, -3.475, 19.087], [-8.745, -4.895, 19.087], [-8.288, -7.262, 19.087], [-7.832, -9.629, 19.087], [-7.375, -11.996, 19.087], [-11.028, -3.949, 19.087], [-10.572, -6.315, 19.087], [-10.115, -8.682, 19.087], [-9.658, -11.049, 19.087], [-9.202, -13.416, 19.087], [-12.855, -5.369, 19.087], [-12.398, -7.735, 19.087], [-11.942, -10.102, 19.087], [-11.485, -12.469, 19.087], [-15.138, -4.422, 19.087], [-14.681, -6.789, 19.087], [-14.225, -9.156, 19.087], [-13.768, -11.522, 19.087], [-13.311, -13.889, 19.087], [-16.965, -5.842, 19.087], [-16.508, -8.209, 19.087], [-16.051, -10.576, 19.087], [-15.595, -12.942, 19.087], [-7.832, -6.0, 21.089], [-9.658, -7.42, 21.089], [-9.202, -9.786, 21.089], [-8.745, -12.153, 21.089], [-8.288, -3.633, 21.089], [-11.942, -6.473, 21.089], [-11.485, -8.84, 21.089], [-11.028, -11.206, 21.089], [-10.572, -13.573, 21.089], [-10.115, -5.053, 21.089], [-13.768, -7.893, 21.089], [-13.312, -10.26, 21.089], [-12.855, -12.627, 21.089], [-12.398, -4.106, 21.089], [-16.051, -6.946, 21.089], [-15.595, -9.313, 21.089], [-15.138, -11.68, 21.089], [-14.681, -14.047, 21.089], [-14.225, -5.526, 21.089], [-7.375, -8.366, 21.089], [-6.918, -10.733, 21.089], [-16.965, -13.1, 21.089], [-16.508, -4.58, 21.089]]}, "structure_relaxed_by_DFT": {"cell_angstrom": [[-10.503, 0.0, 0.0], [0.0, -10.887, 0.0], [0.0, 0.0, 26.589]], "elements": ["Ti", "Ti", "O", "O", "O", "O", "O", "O", "Ti", "Ti", "O", "O", "O", "O", "Ti", "Ti", "O", "O", "O", "O", "O", "O", "Ti", "Ti", "Ti", "Ti", "O", "O", "O", "O", "O", "O", "Ti", "Ti", "O", "O", "O", "O", "Ti", "Ti", "O", "O", "O", "O", "O", "O", "Ti", "Ti", "Ti", "Ti", "O", "O", "O", "O", "O", "O", "Ti", "Ti", "O", "O", "O", "O", "Ti", "Ti", "O", "O", "O", "O", "O", "O", "Ti", "Ti", "Ti", "Ti", "O", "O", "O", "O", "O", "O", "Ti", "Ti", "O", "O", "O", "O", "Ti", "Ti", "O", "O", "O", "O", "O", "O", "Ti", "Ti", "Ni", "Ni", "Ni", "Ni", "Ni", "Ni", "Ni", "Ni", "Ni", "Ni", "Ni", "Ni", "Ni", "Ni", "Ni", "Ni", "Ni", "Ni", "Ni", "Ni", "Ni", "Ni", "Ni", "Ni", "Ni", "Ni", "Ni", "Ni", "Ni", "Ni", "Ni", "Ni", "Ni", "Ni", "Ni", "Ni", "Ni", "Ni", "Ni", "Ni", "Ni", "Ni", "Ni", "Ni", "Ni", "Ni", "Ni", "Ni", "Ni", "Ni", "Ni", "Ni", "Ni", "Ni", "Ni", "Ni", "Ni", "Ni", "Ni", "Ni", "Ni", "Ni", "Ni", "Ni", "Ni", "Ni", "Ni", "Ni", "Ni", "Ni", "Ni", "Ni", "Ni", "Ni", "Ni", "Ni", "Ni", "Ni", "Ni", "Ni", "Ni", "Ni", "Ni", "Ni", "Ni", "Ni", "Ni", "Ni", "Ni", "Ni", "Ni", "Ni"], "positions_angstrom": [[-10.172, -2.508, 6.616], [-10.172, -7.952, 6.616], [-6.05, -3.469, 5.5], [-6.05, -8.912, 5.5], [-0.985, -1.722, 5.784], [-0.985, -7.165, 5.784], [-8.752, -1.13, 5.97], [-8.752, -6.573, 5.97], [-4.798, -4.647, 6.253], [-4.798, -10.09, 6.253], [-8.629, -3.579, 6.11], [-8.629, -9.022, 6.11], [-3.241, -0.242, 6.058], [-3.241, -5.685, 6.058], [-7.122, -2.26, 6.277], [-7.122, -7.703, 6.277], [-3.63, -3.197, 6.528], [-3.63, -8.641, 6.528], [-0.433, -4.45, 6.458], [-0.433, -9.893, 6.458], [-6.075, -0.734, 6.454], [-6.075, -6.177, 6.454], [-1.69, -0.36, 6.922], [-1.69, -5.804, 6.922], [-9.16, -5.135, 7.065], [-9.16, -10.578, 7.065], [-5.045, -4.544, 8.089], [-5.045, -9.988, 8.089], [-10.273, -1.01, 7.96], [-10.273, -6.454, 7.96], [-7.306, -2.22, 8.161], [-7.306, -7.663, 8.161], [-3.476, -3.119, 8.275], [-3.476, -8.562, 8.275], [-7.833, -4.935, 8.415], [-7.833, -10.378, 8.415], [-1.94, -2.015, 8.383], [-1.94, -7.458, 8.383], [-6.151, -0.538, 8.569], [-6.151, -5.982, 8.569], [-2.271, -4.778, 8.569], [-2.271, -10.222, 8.569], [-9.879, -3.437, 8.496], [-9.879, -8.88, 8.496], [-4.76, -1.816, 8.73], [-4.76, -7.26, 8.73], [-0.387, -2.206, 9.452], [-0.387, -7.649, 9.452], [-8.133, -3.238, 9.537], [-8.133, -8.681, 9.537], [-3.739, -3.519, 10.333], [-3.716, -8.971, 10.338], [-9.12, -1.98, 10.562], [-9.112, -7.431, 10.546], [-6.279, -0.542, 10.392], [-6.201, -5.973, 10.415], [-2.395, -4.939, 10.421], [-2.346, -10.319, 10.43], [-6.541, -3.291, 10.596], [-6.606, -8.58, 10.598], [-0.67, -0.527, 10.553], [-0.688, -5.987, 10.57], [-4.952, -2.172, 10.716], [-4.977, -7.671, 10.803], [-1.092, -3.281, 10.794], [-1.046, -8.725, 10.829], [-8.658, -4.475, 11.0], [-8.567, -9.967, 11.04], [-3.537, -0.787, 10.9], [-3.558, -6.275, 10.885], [-9.788, -0.327, 11.79], [-9.777, -5.85, 11.757], [-6.761, -4.983, 11.932], [-6.63, -10.857, 12.182], [-2.397, -4.755, 12.386], [-2.28, -10.188, 12.475], [-8.191, -1.08, 12.784], [-7.912, -6.377, 12.639], [-5.437, -1.545, 12.469], [-5.141, -7.267, 12.628], [-1.457, -3.221, 12.758], [-1.27, -8.67, 12.863], [-5.224, -4.627, 12.848], [-5.078, -9.973, 12.783], [-10.512, -1.899, 12.925], [-10.2, -7.346, 12.933], [-3.777, -0.438, 12.89], [-3.803, -5.945, 12.904], [-10.217, -4.477, 12.949], [-10.01, -9.818, 13.025], [-7.542, -3.645, 13.181], [-7.366, -9.32, 13.232], [-2.804, -2.096, 13.107], [-2.416, -7.317, 13.252], [-8.973, -2.968, 12.355], [-8.643, -8.412, 12.357], [-7.757, -6.138, 14.72], [-9.694, -7.414, 14.88], [-9.239, -9.823, 14.977], [-8.582, -12.17, 14.862], [-8.142, -3.716, 14.987], [-11.91, -6.501, 15.051], [-11.431, -8.921, 15.226], [-10.999, -11.237, 15.139], [-10.507, -13.504, 14.911], [-10.099, -5.002, 14.885], [-13.675, -7.969, 14.977], [-13.242, -10.318, 15.068], [-12.825, -12.679, 14.984], [-12.341, -4.157, 15.137], [-15.946, -7.103, 14.695], [-15.471, -9.46, 14.74], [-15.052, -11.774, 15.189], [-14.598, -14.136, 15.1], [-14.154, -5.599, 15.232], [-7.294, -8.511, 14.962], [-6.771, -10.838, 15.152], [-16.827, -13.177, 15.01], [-16.358, -4.716, 14.883], [-7.3, -4.756, 16.97], [-9.132, -6.135, 16.898], [-8.696, -8.49, 16.978], [-8.237, -10.862, 17.018], [-7.777, -13.242, 16.995], [-11.395, -5.22, 17.039], [-10.953, -7.557, 17.074], [-10.494, -9.948, 17.121], [-10.021, -12.306, 17.02], [-9.587, -3.776, 16.975], [-13.244, -6.638, 17.117], [-12.821, -8.974, 17.098], [-12.345, -11.358, 17.064], [-11.86, -13.717, 17.028], [-15.568, -5.686, 17.058], [-15.092, -8.037, 16.903], [-14.64, -10.382, 17.045], [-14.152, -12.79, 17.102], [-13.702, -4.257, 17.121], [-6.857, -7.102, 16.878], [-16.899, -9.446, 17.046], [-16.46, -11.834, 17.106], [-15.997, -14.205, 17.034], [-6.871, -3.405, 19.062], [-8.698, -4.825, 19.062], [-8.241, -7.192, 19.062], [-7.785, -9.559, 19.062], [-7.328, -11.925, 19.062], [-10.981, -3.879, 19.062], [-10.525, -6.245, 19.062], [-10.068, -8.612, 19.062], [-9.611, -10.979, 19.062], [-9.155, -13.345, 19.062], [-12.808, -5.299, 19.062], [-12.351, -7.665, 19.062], [-11.894, -10.032, 19.062], [-11.438, -12.399, 19.062], [-15.091, -4.352, 19.062], [-14.634, -6.719, 19.062], [-14.178, -9.085, 19.062], [-13.721, -11.452, 19.062], [-13.264, -13.819, 19.062], [-16.918, -5.772, 19.062], [-16.461, -8.139, 19.062], [-16.004, -10.505, 19.062], [-15.548, -12.872, 19.062], [-7.785, -5.93, 21.063], [-9.611, -7.35, 21.063], [-9.155, -9.716, 21.063], [-8.698, -12.083, 21.063], [-8.241, -3.563, 21.063], [-11.894, -6.403, 21.063], [-11.438, -8.77, 21.063], [-10.981, -11.136, 21.063], [-10.525, -13.503, 21.063], [-10.068, -4.983, 21.063], [-13.721, -7.823, 21.063], [-13.264, -10.19, 21.063], [-12.808, -12.556, 21.063], [-12.351, -4.036, 21.063], [-16.004, -6.876, 21.063], [-15.548, -9.243, 21.063], [-15.091, -11.61, 21.063], [-14.634, -13.976, 21.063], [-14.178, -5.456, 21.063], [-7.328, -8.296, 21.063], [-6.871, -10.663, 21.063], [-16.918, -13.03, 21.063], [-16.461, -4.51, 21.063]]}, "run_times": ["search of a film's placings with PET-MAD (188 atoms): 407 s on 16 vCPUs (AMD EPYC).", "r²SCAN+rVV10 relaxation of a slab (188 atoms): 3,052 s on 60 vCPUs (Intel Xeon).", "r²SCAN+rVV10 relaxation of a slab, 4 runs (92 to 96 atoms): 98 to 2,663 s each on 16 vCPUs (AMD EPYC).", "r²SCAN+rVV10 levels of a slab (188 atoms): 516 s on 60 vCPUs (AMD EPYC)."]}